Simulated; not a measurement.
{"material": "amorphous Zr₆₄Y₃₆ oxynitride with 20% N", "nominal_atomic_percent": {"N": 12.47, "O": 49.86, "Y": 13.56, "Zr": 24.11}, "how_its_cells_were_made": "The learned potential PET-MAD-S 1.6 cooled 6 melts of about 100 atoms (starting temperature 4200 to 4400 K) at 92 to 290 K/ps, with its pressure corrected to DFT's, to 45% of their starting temperature, and then to 300 K in a few ps. VASP, in r²SCAN+rVV10 without spin, then relaxed each glass's atoms and volume at 0 K. Springs kept the hot anions from pairing. So fast a quench leaves more disorder than a real glass has, and the composition may really crystallise or unmix.", "cell": "Number 4 of 6. One cell's values scatter about the glass's.", "atoms_in_the_cell": {"N": 13, "O": 50, "Y": 13, "Zr": 25}, "structure": {"method": "A learned potential's quench, last relaxed in r²SCAN+rVV10 by our DFT code.", "cubic_cell_side_angstrom": 11.02, "positions_angstrom": {"N": [[0.74, 4.61, 8.09], [0.59, 8.02, 8.28], [8.78, 4.0, 0.33], [9.9, 6.76, 0.59], [6.24, 2.93, 9.44], [3.07, 2.56, 10.14], [6.74, 3.61, 5.61], [10.87, 9.58, 0.56], [6.3, 7.14, 4.52], [4.35, 0.78, 7.52], [4.65, 1.0, 4.59], [8.15, 9.92, 1.2], [9.57, 9.87, 3.9]], "O": [[1.28, 4.61, 10.93], [1.08, 3.16, 5.8], [1.5, 1.17, 7.93], [0.78, 8.02, 2.61], [5.33, 10.29, 1.82], [1.35, 7.5, 10.76], [7.91, 1.57, 0.85], [8.5, 7.38, 3.1], [3.51, 3.85, 7.39], [7.14, 0.64, 6.71], [3.25, 7.06, 7.18], [4.94, 0.61, 10.36], [8.99, 3.07, 7.75], [2.4, 9.83, 8.66], [10.42, 1.3, 1.35], [2.96, 9.46, 2.8], [3.64, 8.59, 10.89], [8.18, 0.72, 9.45], [10.19, 0.68, 6.53], [5.32, 1.94, 1.99], [10.15, 2.14, 4.11], [8.77, 6.45, 5.67], [0.79, 6.74, 5.58], [2.6, 2.88, 2.21], [10.63, 2.54, 9.75], [6.75, 8.79, 6.56], [3.68, 3.58, 4.64], [9.27, 6.29, 8.62], [9.59, 8.78, 6.58], [6.06, 7.54, 1.26], [4.57, 4.55, 0.81], [3.43, 5.97, 9.61], [6.72, 5.74, 10.4], [7.55, 1.81, 3.59], [6.3, 10.03, 8.77], [3.68, 6.56, 4.59], [8.38, 4.54, 3.09], [1.71, 5.05, 3.6], [10.99, 3.76, 2.1], [1.17, 9.95, 5.67], [1.68, 1.08, 4.0], [8.24, 8.51, 9.63], [3.36, 6.63, 1.81], [6.7, 9.92, 4.11], [2.31, 0.16, 0.49], [4.2, 9.13, 5.34], [10.25, 10.26, 9.13], [5.67, 4.69, 3.24], [6.22, 6.05, 7.28], [5.43, 7.69, 9.45]], "Y": [[2.32, 5.21, 5.93], [7.94, 5.95, 1.34], [2.05, 8.24, 4.53], [8.33, 10.03, 7.92], [0.85, 5.99, 1.64], [8.43, 2.11, 5.71], [5.66, 4.03, 7.51], [5.98, 9.41, 10.82], [2.99, 1.86, 6.04], [1.14, 2.4, 0.53], [3.48, 0.63, 2.57], [10.36, 4.98, 10.0], [5.03, 8.37, 3.03]], "Zr": [[2.59, 7.81, 9.0], [7.03, 0.14, 2.4], [9.76, 8.7, 2.19], [5.65, 2.76, 4.01], [3.7, 4.89, 2.86], [1.93, 9.13, 1.01], [10.37, 6.89, 6.93], [9.07, 2.84, 2.1], [1.04, 3.09, 3.7], [4.73, 6.51, 0.09], [4.94, 2.69, 0.1], [0.6, 10.07, 7.64], [7.36, 5.41, 4.61], [10.87, 0.19, 4.65], [9.43, 0.06, 0.08], [8.11, 8.44, 4.9], [2.46, 4.31, 9.21], [5.47, 10.66, 5.8], [6.06, 0.92, 8.61], [7.2, 6.9, 8.91], [3.1, 0.61, 9.37], [5.07, 7.43, 6.15], [0.0, 2.68, 7.71], [10.4, 8.18, 10.1], [8.28, 2.72, 9.88]]}}, "density": {"method": "The volume that VASP's r²SCAN+rVV10 gave after the learned potential's quench.", "known_error": "It was 4% from the measured density (root mean square) in 45 oxide glasses and dense films.", "g_per_cm3": 5.48}, "thermal_conductivity": {"method": "Calculated by the harmonic theory of Allen and Feldman, in r²SCAN+rVV10 without spin, by our plane-wave PAW DFT code. That relaxed the cell's atoms again at its volume, to 0.003 eV/Å, and found its force constants by perturbation theory, at 500 eV and Γ. They were interpolated to 4×4×4 wavevectors, with the long-ranged forces of the Born charges. A mode's diffusivity sums its couplings to the others by the heat flux, and we gave that sum's delta function a Gaussian's standard deviation of 1.1 meV, which is four spacings of the lower half of the modes. The modes have Bose–Einstein statistics, and the structure is frozen at every temperature. Anharmonicity, the long free paths of sound waves, any electrons' heat and a film's interfaces are left out.", "known_error": "It usually reads low, and it failed its check on films. For about 55 bulk oxide glasses at room temperature, it gave a median 0.8 of the measured value, and 0.65 to 1.1 for eight in ten. About a quarter of those were measured as diffusivities, which we multiplied by our own heat capacities. For 19 oxide and nitride films the median was 0.8 too, but that range was 0.5 to 1.6, and it predicted the changes between one laboratory's films no better than assuming none. In–Zn and In–Ga–Zn oxides read 0.45 to 0.75, and no oxide of Hf or Zr could be checked. Other temperatures are nearly unchecked, and the cold values can be much lower still, as Si₃N₄'s was at 100 K.", "at_300_k_w_per_m_k": 0.994, "along_x_y_and_z_at_300_k_w_per_m_k": [0.986, 0.986, 1.01], "by_temperature_w_per_m_k": {"100 K": 0.499, "150 K": 0.7, "200 K": 0.837, "250 K": 0.93, "300 K": 0.994, "400 K": 1.07, "500 K": 1.11, "600 K": 1.14}}, "dielectric_response": {"method": "Perturbation theory in r²SCAN+rVV10 by our DFT code, on a shifted 2×2×2 mesh, with the ions' part from the harmonic modes at Γ. One soft mode can dominate that part in a cell.", "known_error": "These weren't themselves checked against measurements. In 356 oxide cells both constants were a median 2% above those of a method in VASP, whose static constant erred by about 25% against measured oxides. That one was 1.6 to 1.8 times too high for five of nine films with much La or Zr, and only 0.4 to 0.6 of the four highest measured constants, those of Nb₂O₅, SrTa₂O₆, LaLuO₃ and a bismuth borate.", "electronic_dielectric_constant": 5.11, "static_dielectric_constant": 27.3, "mean_born_charges_e": {"N": -3.25, "O": -2.62, "Y": 3.87, "Zr": 4.92}}, "notes_on_the_results": {"remarks": ["1 of the 6 melts showed Bragg peaks at first, and ended amorphous only when cooled again, faster."]}, "run_times": ["r²SCAN+rVV10 relaxation, perturbation theory with a field and Allen–Feldman sums in our DFT code (101 atoms): 565 s on 16 vCPUs (AMD EPYC)."]}